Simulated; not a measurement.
{"formula": "InGaCrF6", "space_group": "C2", "property": "relaxed structure and formation energy", "method": {"name": "r²SCAN+U (U = 1 eV on Cr)", "program": "dft", "known_error": "On oxides and halides with a U in our tests, it missed measured formation enthalpies by 0.03 eV per atom and volumes by 1% on average. Its competing phases and elements may have used any of our builds. Put on one zero, their energies agreed within 0.13 meV per atom in nine of ten, but about one magnetic run in fifty ended in another state."}, "notes": ["A learned potential took the relaxation's first steps, and DFT finished it. No distortion of lower symmetry was looked for, except any that an order of spins or orbitals brings, so the crystal may be unstable against one.", "The hull is built from a list of measured and predicted phases of these elements, in the same method. Most of those were relaxed by a learned potential and then loosely by DFT, which in a few left the potential's cell as it was.", "The energies of the metals with a U, and of O₂, F₂ and Cl₂, each have a shift that is fitted to measured formation enthalpies.", "In our tests on fluorides of Cr and Co, the method favoured the metal's higher valence by about 0.2 eV per metal atom, which bears on the energy above the hull.", "A label such as F1 counts that element's sites, in the structure's order.", "Our list of phases has no other structure of this formula, so none was compared.", "In our tests on five chlorides and bromides, the gap in r²SCAN with a U was up to 1.5 eV too narrow. We have tested no fluoride, whose gap may be several eV too narrow.", "r²SCAN+U can choose the wrong magnetic order, or give one to a crystal that really has none."], "caution": "Some of these results are doubtful; see the notes after them.", "values": {"formation_energy_eV_per_atom": -2.566, "energy_above_hull_meV_per_atom": 84, "band_gap_eV": 2.14, "gap_is_direct": false, "least_direct_gap_eV": 2.23, "density_g_per_cm3": 3.9, "volume_Å3_per_atom": 16.59, "magnetic_order": "ferromagnetic", "kind_of_order_is_decided_in_this_method": false, "net_moment_μB_per_formula_unit": 4.0, "dimensions_of_bonding": 3, "is_polar": true, "nearest_neighbours_Å": {"Ga–F": 1.86, "Cr–F": 2.0, "In–F": 2.57}, "neighbours": {"In": "6 F (2 at 2.57, 2 at 2.81 and 2 at 2.88 Å) [InF₆ octahedron, uneven bonds, angles 77 to 108°]", "Ga": "6 F (2 at 1.86, 2 at 1.92 and 2 at 1.93 Å) [GaF₆ octahedron, angles 80 to 98°]", "Cr": "6 F (2 at 2.00, 2 at 2.01 and 2 at 2.39 Å)", "F1": "1 Ga at 1.93 Å, 1 Cr at 2.00 Å (Ga–F–Cr 102°) and 1 In at 2.81 Å", "F2": "1 Ga at 1.86 Å, 1 Cr at 2.39 Å and 1 In at 2.57 Å", "F3": "1 Ga at 1.92 Å, 1 Cr at 2.01 Å (Ga–F–Cr 107°) and 1 In at 2.88 Å"}, "shortest_distances_of_other_pairs_Å": {"Ga–Cr": 3.06}, "lowest_mixture_of_other_formulas": [{"formula": "CrF3", "space_group": "R-3c", "share_of_atoms": 0.444, "formation_energy_eV_per_atom": -3.044, "structure_is_from": "the Materials Project"}, {"formula": "GaF3", "space_group": "R-3c", "share_of_atoms": 0.444, "formation_energy_eV_per_atom": -2.918, "structure_is_from": "the Materials Project"}, {"formula": "In", "share_of_atoms": 0.111}], "energy_above_that_mixture_meV_per_atom": 84}, "structure": {"cell": {"a": 5.627, "b": 9.039, "c": 5.871, "beta": 91.45}, "sites": [["In", "2a", 0, 0, 0], ["Ga", "2b", 0, 0.3231, 0.5], ["Cr", "2b", 0, 0.6612, 0.5], ["F", "4c", 0.1215, 0.4872, 0.679], ["F", "4c", 0.1396, 0.1883, 0.7028], ["F", "4c", 0.2057, 0.8135, 0.6584]], "relaxed_in": "r²SCAN+U (U = 1 eV on Cr)", "before_relaxation": {"source": "a calculated one from the Alexandria database", "space_group": "C2", "cell": {"a": 5.675, "b": 9.308, "c": 5.882, "beta": 90.98}, "sites": [["In", "2a", 0, 0, 0], ["Ga", "2b", 0, 0.3254, 0.5], ["Cr", "2b", 0, 0.6616, 0.5], ["F", "4c", 0.1191, 0.4872, 0.6828], ["F", "4c", 0.1461, 0.1921, 0.7017], ["F", "4c", 0.2043, 0.8136, 0.666]]}}, "notes_on_the_results": {"notes": ["Another state ties with parallel spins, which are shown by convention.", "The lowest orders that were compared lie within 1 meV per magnetic atom of each other, so in this method the crystal would order only below about 10 K, if at all, unless other pairs of spins couple more strongly.", "Through its 6 F, In shares corners with 6 Ga and 6 Cr. Through its 6 F, Ga shares edges with 3 Cr, and corners with 6 In. Through its 6 F, Cr shares edges with 3 Ga, and corners with 6 In.", "The formation energy is relative to tetragonal In, α-Ga, Cr's fitted energy and F₂'s fitted energy.", "The magnetic order is undecided, since the lowest states are too close to rank with confidence.", "The gap depends on the order: in r²SCAN+U and on the same k-points, another state, with opposed spins and no net moment, has a gap that is 0.11 eV wider.", "Occupations of the d shells' natural orbitals, out of 1 for each spin, with U = 1 eV on Cr: Cr, majority 0.99 × 3, 0.96, 0.17 and minority 0.12, 0.07, 0.05, 0.03 × 2.", "The electrons with a U may settle in several states, and this is the lowest that a search found in this cell.", "The band gap is indirect, from a point near k = (0.17, 0, 0.33) to the zone-boundary point k = (0.5, 0.5, 0). Both edges of the gap belong to the majority spin. The least direct gap within one spin lies at the zone-boundary point k = (0.5, 0.5, 0). Here k is in the reciprocal axes of the conventional cell."]}, "run_times": {"relaxation_and_ground_state": ["The learned potential PET-OMat, first guess at the structure, which DFT may not use (9 atoms): 8 s on 4 vCPUs (AMD EPYC).", "r²SCAN+U single point, 12 runs (spin-polarised): from 10 s (9 atoms, 45 k-points, light settings) to 16 s (9 atoms, 60 k-points) on 4 vCPUs (AMD EPYC), summing to 2.5 min.", "r²SCAN+U single point (18 atoms, 32 k-points, spin-polarised, light settings): 10 s on 16 vCPUs (AMD EPYC).", "r²SCAN+U search for the lowest filling of the orbitals, 2 runs (9 atoms, 3×3×3 k-mesh, spin-polarised, light settings): 11 to 12 s each on 4 vCPUs (AMD EPYC).", "r²SCAN+U relaxation, 4 runs (spin-polarised): from 15 s (9 atoms, 288 k-points, 2 steps) to 28 s (18 atoms, 144 k-points, 2 steps) on 16 vCPUs, summing to 84 s.", "r²SCAN+U single point with band energies, 2 runs (9 atoms, 288 k-points, spin-polarised): 22 s (bands at 39 k-points) and 31 s (bands at 137 k-points) on 16 vCPUs (AMD EPYC).", "Together these used 51 vCPU-minutes."]}}